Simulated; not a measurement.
{"formula": "BaPtSbO6", "space_group": "P312", "property": "plasma frequency and Fermi velocity", "method": {"name": "r²SCAN", "program": "The DFT code and BoltzTraP2 26.3.1", "known_error": "In our tests on 28 metals, its plasma frequencies missed the measured ones by 13% in the median and were mostly too high, most of all in the magnets Fe and FeSn, at 1.7 and 2.6 times the measured."}, "notes": ["BoltzTraP2 interpolated the bands from 1106 irreducible k-points. The sums over the Fermi surface are at 300 K, without spin–orbit coupling, averaged over magnetic domains. The plasma frequency is Drude's, unscreened. All electrons are taken to have one mean free path λ, which isn't calculated. Correlations that make electrons heavier are left out.", "These are the figures of the magnetic order that is given, and can change much with that order.", "The remaining notes are on the crystal's structure and ground state.", "Without a U, r²SCAN can turn an insulating oxide or halide with moments into a metal.", "The magnetic orders were compared without spin–orbit coupling, which is strong on Pt, and can change which is lowest.", "r²SCAN can give a metal moments that are too large, or that the real one lacks, and can choose the wrong order."], "caution": "Some of these results are doubtful; see the notes after them.", "values": {"plasma_frequency_eV": 0.31, "rms_fermi_velocity_1e5_m_per_s": 0.83, "resistivity_times_mean_free_path_1e-16_ohm_m2": 452, "lowest_plasma_frequency_eV": 0.23, "highest_plasma_frequency_eV": 0.35, "resistivity_times_mean_free_path_along_best_axis_1e-16_ohm_m2": 381, "resistivity_times_mean_free_path_along_worst_axis_1e-16_ohm_m2": 716, "spin_polarisation_of_current_percent": -100}, "structure": {"cell": {"a": 5.289, "c": 5.819}, "sites": [["Ba", "1a", 0, 0, 0], ["Pt", "1d", "1/3", "2/3", 0.5], ["Sb", "1f", "2/3", "1/3", 0.5], ["O", "6l", 0.0025, 0.3797, 0.3097]], "relaxed_in": "r²SCAN", "starting_structure": "a calculated one from the Alexandria database"}, "ground_state": {"method": "r²SCAN", "program": "dft", "energy_above_hull_meV_per_atom": 52, "magnetic_order": "ferromagnetic", "kind_of_order_is_decided_in_this_method": false}, "notes_on_the_results": {"notes": ["The plasma frequency is 0.35 eV in the ab plane and 0.23 along c, with a root mean square of 0.31.", "The resistivity times λ is 381 × 10⁻¹⁶ Ω m² in the ab plane and 716 along c, with a harmonic mean of 452.", "The mean plasma frequency is 0.01 eV for the majority spin and 0.31 eV for the minority spin, which add in squares. In these sums the two spins have 0.00 and 0.08 states per eV and atom. With one relaxation time, the current's spin polarisation is 100%, in favour of the minority spin.", "In this method it has few carriers, whose number rests on a slight overlap of the bands, so these figures are only rough.", "The remaining notes are on the crystal's structure and ground state.", "The magnetic order is undecided, since the lowest states are too close to rank with confidence.", "A distortion to a lower symmetry strains the crystal by up to 1.5% and shifts atoms by up to 0.04 Å, which is averaged out in the structure that is given."]}, "run_times": {"this_property": ["r²SCAN single point with band energies, 6 runs (9 atoms, 700 k-points, spin-polarised): from 40 s (bands at 159 k-points) to 61 s (bands at 553 k-points) on 16 vCPUs (AMD EPYC), summing to 5.1 min.", "BoltzTraP2, band interpolation and Boltzmann transport, 3 runs (9 atoms, 5 bands): from 4 s (159 irreducible k-points) to 6 s (1,106 irreducible k-points) on 4 vCPUs (AMD EPYC), summing to 14 s.", "Together these used 82 vCPU-minutes."]}}